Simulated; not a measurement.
{"material": "amorphous Ga₀.₆Ta₀.₄O₁.₆₃N₀.₁₈ on 4H-SiC", "family": "amorphous insulators on GaN and silicon carbide", "design": {"channel": "4H-SiC", "host": "Ga", "guest": "Ta", "share": 0.4, "nitrogen": 0.1}, "what": "one cell of amorphous Ga₀.₆Ta₀.₄O₁.₆₃N₀.₁₈", "formula": "Ga24Ta16N8O64", "method": "Quenched from the melt with the learned potential PET-MAD, which also gave the vibrations, and relaxed with its cell in r²SCAN (our DFT code). The gap with vibrations is from one snapshot, so its difference from the gap at rest is noisy. A gap is at Γ. It passes over one filled level for every 20 anions, and up to as many empty ones that are spread over fewer than ten atoms. The optical permittivity is from r²SCAN in VASP.", "check_against_measurements": {"summary": "Barriers for holes were compared with 18 photoemission values from three groups, mostly of simple oxides on GaN. A change of insulator within one group's values was 0.63 eV off, against 1.03 eV for predicting no change, but among the metal oxides alone it was hardly better than predicting no change. Barriers for electrons failed the same check (1.6 eV off, no better than no change), and oxynitrides, the interface's own dipole and the other properties are unchecked.", "properties": {"barrier for holes": {"bar": "missed, with an error in a change of 0.63 eV, where 0.5 was allowed and predicting no change gives 1.03", "least_change_taken_as_resolved": "0.65 eV"}}, "failed": {"barrier for electrons": "an error in a change of 1.63 eV, against a bar of 0.50 and 1.60 for predicting no change"}}, "known_limit": "Against 12 measured cases on GaN and SiC, ten of this method's conduction edges were within about 0.8 eV, as often high as low. MgO's was about 3 eV too low, and that of an oxide of Al and Ti 1.5 eV too high. So a change in the barrier for electrons between insulators was no better than predicting none.", "caveats": ["By our own rule, a cell is partly crystallised if its cations' strongest Bragg peak is over half a perfect crystal's. Glassy ones have 0.15 to 0.4 of it, and some lie between.", "The hybrid's gaps of these glasses can miss those of real films by about 2 eV either way. Silica's is 9.9 eV against a measured 8.9 (Afanas'ev and Stesmans, 2000), and MgO's barriers on GaN are 2.3 eV for holes and 0.1 for electrons, against a measured 1.2 and 2.8 (Supardan and colleagues, 2019)."], "quench_ps": 14.4, "partly_crystallised": false, "density_g_cm3": 5.649, "optical_permittivity_zz": 3.54, "gap_ev": {"r2scan": 3.393, "hse06": 4.357, "dielectric_dependent_pbe0": 5.393, "dielectric_dependent_pbe0_with_vibrations": 5.274}, "cations": {"Ga": {"anions_around": 4.167, "median_bond_angstrom": 1.872}, "Ta": {"anions_around": 5.188, "median_bond_angstrom": 1.913}}, "largest_force_left_ev_angstrom": 0.032, "structure_from_learned_potential": {"lattice_angstrom": [[11.861, 0.0, 0.0], [0.0, 11.861, 0.0], [0.0, 0.0, 11.861]], "sites_fractional": [["N", 0.8014, 0.7609, 0.862], ["O", 0.5748, 0.3238, 0.6142], ["O", 0.6346, 0.2117, 0.2282], ["Ta", 0.3511, 0.4137, 0.2964], ["Ga", 0.6397, 0.365, 0.2018], ["O", 0.7109, 0.1326, 0.6249], ["N", 0.7739, 0.1607, 0.4046], ["Ga", 0.8543, 0.412, 0.0262], ["Ga", 0.1007, 0.902, 0.7505], ["O", 0.0463, 0.1953, 0.4081], ["Ga", 0.3126, 0.0387, 0.6489], ["O", 0.4344, 0.732, 0.4029], ["O", 0.2985, 0.6949, 0.9284], ["Ga", 0.5723, 0.4545, 0.9759], ["Ga", 0.937, 0.8151, 0.9328], ["Ga", 0.8003, 0.8832, 0.7541], ["Ta", 0.1927, 0.2425, 0.422], ["O", 0.1732, 0.0451, 0.7212], ["Ga", 0.1587, 0.0961, 0.872], ["O", 0.5121, 0.5455, 0.5837], ["O", 0.2249, 0.8063, 0.7632], ["O", 0.375, 0.3389, 0.6718], ["Ta", 0.8566, 0.3972, 0.7455], ["Ta", 0.3055, 0.7241, 0.3168], ["O", 0.901, 0.537, 0.1133], ["O", 0.927, 0.4659, 0.8949], ["O", 0.6935, 0.9904, 0.2116], ["Ga", 0.7696, 0.0302, 0.5195], ["O", 0.5596, 0.1873, 0.4529], ["O", 0.89, 0.9305, 0.0336], ["O", 0.309, 0.4424, 0.1418], ["O", 0.3197, 0.5548, 0.3505], ["O", 0.2039, 0.336, 0.2968], ["O", 0.6913, 0.396, 0.4079], ["O", 0.2892, 0.1728, 0.8828], ["Ta", 0.923, 0.1254, 0.0617], ["Ta", 0.3154, 0.5684, 0.05], ["O", 0.0052, 0.3808, 0.7052], ["O", 0.0742, 0.5653, 0.5228], ["O", 0.5714, 0.1647, 0.8789], ["O", 0.9125, 0.2792, 0.0798], ["Ga", 0.741, 0.5383, 0.3736], ["O", 0.0783, 0.8476, 0.6025], ["O", 0.4637, 0.0342, 0.3102], ["N", 0.4533, 0.1065, 0.6653], ["O", 0.4671, 0.5582, 0.0187], ["Ta", 0.2932, 0.8572, 0.9353], ["Ga", 0.4526, 0.6821, 0.5486], ["O", 0.1823, 0.7354, 0.4178], ["O", 0.5976, 0.4676, 0.8197], ["Ta", 0.7086, 0.637, 0.8379], ["O", 0.5541, 0.7874, 0.5964], ["O", 0.1409, 0.5578, 0.7541], ["O", 0.7687, 0.7632, 0.1526], ["O", 0.9469, 0.0839, 0.2106], ["Ga", 0.5983, 0.0795, 0.7233], ["Ga", 0.27, 0.6512, 0.7646], ["N", 0.6667, 0.9574, 0.7837], ["Ga", 0.1108, 0.458, 0.6254], ["O", 0.9212, 0.0081, 0.4725], ["N", 0.6575, 0.9517, 0.4324], ["Ta", 0.6785, 0.8105, 0.5056], ["O", 0.6971, 0.6754, 0.4255], ["O", 0.0374, 0.1322, 0.9527], ["O", 0.6983, 0.5834, 0.988], ["O", 0.4501, 0.3436, 0.9667], ["O", 0.9562, 0.9107, 0.8032], ["O", 0.0925, 0.6262, 0.2431], ["O", 0.6108, 0.8775, 0.0093], ["O", 0.3117, 0.6817, 0.1586], ["Ga", 0.0545, 0.565, 0.8857], ["Ga", 0.3283, 0.002, 0.4044], ["Ga", 0.3442, 0.027, 0.1909], ["Ta", 0.7385, 0.9045, 0.0909], ["O", 0.3077, 0.9215, 0.5398], ["O", 0.6944, 0.5192, 0.2253], ["Ga", 0.5689, 0.8639, 0.8575], ["Ta", 0.4408, 0.2375, 0.5626], ["O", 0.7944, 0.286, 0.8384], ["Ga", 0.9235, 0.1204, 0.3595], ["O", 0.8952, 0.5395, 0.3693], ["Ga", 0.7001, 0.2276, 0.9501], ["O", 0.4117, 0.1333, 0.0935], ["O", 0.16, 0.9437, 0.9126], ["O", 0.5738, 0.7129, 0.8135], ["Ga", 0.2176, 0.7931, 0.5613], ["Ta", 0.7043, 0.2723, 0.5064], ["O", 0.1715, 0.3453, 0.5391], ["Ga", 0.0426, 0.6139, 0.0997], ["O", 0.3104, 0.6793, 0.6107], ["N", 0.0354, 0.7027, 0.9687], ["O", 0.3189, 0.9221, 0.0742], ["O", 0.8107, 0.342, 0.601], ["O", 0.296, 0.1365, 0.517], ["O", 0.4176, 0.9117, 0.8591], ["O", 0.3068, 0.884, 0.2934], ["Ta", 0.483, 0.4552, 0.7065], ["O", 0.4986, 0.401, 0.2489], ["O", 0.1544, 0.5253, 0.0079], ["O", 0.3771, 0.5395, 0.7818], ["Ga", 0.7642, 0.6138, 0.1267], ["Ta", 0.6188, 0.0878, 0.3237], ["Ga", 0.9486, 0.8643, 0.5213], ["O", 0.77, 0.1045, 0.0147], ["O", 0.3706, 0.3138, 0.4295], ["O", 0.2537, 0.0996, 0.3054], ["Ta", 0.0217, 0.6272, 0.3885], ["O", 0.7897, 0.5435, 0.7282], ["N", 0.6904, 0.3627, 0.0418], ["N", 0.8089, 0.8535, 0.5981], ["O", 0.951, 0.7639, 0.4071], ["Ta", 0.4274, 0.1943, 0.9524]]}, "structure_after_r2scan": {"lattice_angstrom": [[11.848, -0.112, 0.32], [-0.112, 11.724, -0.148], [0.32, -0.148, 12.084]], "sites_fractional": [["N", 0.7894, 0.7715, 0.881], ["O", 0.5754, 0.3285, 0.619], ["O", 0.6529, 0.2152, 0.2389], ["Ta", 0.3533, 0.4079, 0.2885], ["Ga", 0.6432, 0.3591, 0.1918], ["O", 0.7133, 0.1403, 0.6291], ["N", 0.7868, 0.1672, 0.4121], ["Ga", 0.8519, 0.4097, 0.0239], ["Ga", 0.1003, 0.9015, 0.7473], ["O", 0.0536, 0.1917, 0.4146], ["Ga", 0.3132, 0.0409, 0.6432], ["O", 0.4513, 0.7305, 0.3995], ["O", 0.2903, 0.6951, 0.9333], ["Ga", 0.5636, 0.4371, 0.974], ["Ga", 0.9361, 0.8191, 0.931], ["Ga", 0.7935, 0.8801, 0.7577], ["Ta", 0.2003, 0.2372, 0.4246], ["O", 0.1738, 0.0479, 0.72], ["Ga", 0.1573, 0.0985, 0.8708], ["O", 0.5213, 0.5522, 0.5827], ["O", 0.2251, 0.8069, 0.7701], ["O", 0.3732, 0.3491, 0.6636], ["Ta", 0.8577, 0.4, 0.7515], ["Ta", 0.3289, 0.7201, 0.3111], ["O", 0.8917, 0.5424, 0.1056], ["O", 0.9322, 0.4599, 0.8958], ["O", 0.6996, 0.9903, 0.2132], ["Ga", 0.7787, 0.0408, 0.5234], ["O", 0.5728, 0.197, 0.4603], ["O", 0.8946, 0.9366, 0.0358], ["O", 0.2952, 0.4504, 0.1481], ["O", 0.3286, 0.553, 0.3464], ["O", 0.2157, 0.3154, 0.2918], ["O", 0.6952, 0.406, 0.4222], ["O", 0.2931, 0.1642, 0.892], ["Ta", 0.9222, 0.1248, 0.0651], ["Ta", 0.3059, 0.5671, 0.0476], ["O", 0.005, 0.3853, 0.6986], ["O", 0.0785, 0.5698, 0.511], ["O", 0.5715, 0.1532, 0.8817], ["O", 0.9019, 0.2802, 0.0841], ["Ga", 0.7445, 0.5422, 0.3711], ["O", 0.0825, 0.8438, 0.6013], ["O", 0.4836, 0.0439, 0.3376], ["N", 0.4537, 0.1104, 0.6591], ["O", 0.4502, 0.5401, 0.9979], ["Ta", 0.2687, 0.8544, 0.937], ["Ga", 0.4561, 0.6835, 0.5439], ["O", 0.1941, 0.7374, 0.4009], ["O", 0.5879, 0.462, 0.8212], ["Ta", 0.6979, 0.6427, 0.8533], ["O", 0.5503, 0.7943, 0.5971], ["O", 0.1375, 0.5629, 0.7457], ["O", 0.7581, 0.7665, 0.1426], ["O", 0.954, 0.0913, 0.21], ["Ga", 0.5947, 0.0787, 0.7186], ["Ga", 0.2678, 0.6552, 0.7534], ["N", 0.6563, 0.954, 0.7772], ["Ga", 0.1087, 0.4662, 0.6151], ["O", 0.9286, 0.0074, 0.475], ["N", 0.6728, 0.9561, 0.4389], ["Ta", 0.6824, 0.8143, 0.5105], ["O", 0.7018, 0.682, 0.4228], ["O", 0.0359, 0.1425, 0.9538], ["O", 0.6806, 0.5829, 0.9964], ["O", 0.4522, 0.3153, 0.9954], ["O", 0.9511, 0.9044, 0.7973], ["O", 0.0898, 0.627, 0.2298], ["O", 0.6017, 0.892, 0.0142], ["O", 0.3312, 0.6812, 0.157], ["Ga", 0.0569, 0.5645, 0.883], ["Ga", 0.3471, 0.0005, 0.4026], ["Ga", 0.308, 0.005, 0.188], ["Ta", 0.7345, 0.9099, 0.0844], ["O", 0.3103, 0.9215, 0.5332], ["O", 0.6941, 0.5139, 0.2291], ["Ga", 0.5578, 0.8726, 0.8689], ["Ta", 0.4431, 0.2424, 0.5578], ["O", 0.7967, 0.2793, 0.8347], ["Ga", 0.9325, 0.1192, 0.3602], ["O", 0.8988, 0.5424, 0.3634], ["Ga", 0.7019, 0.217, 0.946], ["O", 0.4018, 0.0965, 0.099], ["O", 0.1406, 0.9451, 0.9042], ["O", 0.5666, 0.7175, 0.8255], ["Ga", 0.218, 0.7907, 0.5438], ["Ta", 0.7115, 0.2835, 0.5133], ["O", 0.1764, 0.3522, 0.5318], ["Ga", 0.035, 0.619, 0.0928], ["O", 0.3072, 0.6815, 0.5994], ["N", 0.0349, 0.707, 0.9635], ["O", 0.2525, 0.9082, 0.0824], ["O", 0.8115, 0.3575, 0.6075], ["O", 0.3004, 0.1404, 0.5185], ["O", 0.4058, 0.9236, 0.8897], ["O", 0.3393, 0.883, 0.2841], ["Ta", 0.4848, 0.4615, 0.7029], ["O", 0.4955, 0.3915, 0.2236], ["O", 0.1475, 0.524, 0.0036], ["O", 0.3759, 0.552, 0.7729], ["Ga", 0.7531, 0.6145, 0.1266], ["Ta", 0.6345, 0.089, 0.3328], ["Ga", 0.9514, 0.8634, 0.5262], ["O", 0.7687, 0.0989, 0.0156], ["O", 0.3793, 0.3143, 0.4233], ["O", 0.2527, 0.0836, 0.3157], ["Ta", 0.0279, 0.6287, 0.3792], ["O", 0.7913, 0.5487, 0.7507], ["N", 0.6885, 0.358, 0.034], ["N", 0.8108, 0.8445, 0.6039], ["O", 0.9632, 0.7676, 0.406], ["Ta", 0.4267, 0.1667, 0.9645]]}, "run_times": ["r²SCAN and HSE06 on the channel's crystal in our DFT code (8 atoms): 8 s on 16 vCPUs (Intel Xeon).", "melt, quench and vibrations of the glass with PET-MAD, 6 runs (112 atoms): 1,549 to 3,136 s each on 4 vCPUs (AMD EPYC).", "r²SCAN relaxation of the glass in our DFT code, 6 runs (112 atoms): 292 to 611 s each on 16 vCPUs (Intel Xeon).", "levels of the glass in our DFT code, once with HSE06 and twice with dielectric-dependent PBE0, 6 runs (112 atoms): 520 to 586 s each on 16 vCPUs (Intel Xeon).", "melt and quench of the insulator on the channel with PET-MAD, 10 runs (286 atoms): 770 to 1,953 s each on 16 vCPUs (AMD EPYC, Intel Xeon).", "r²SCAN relaxation of the stack in our DFT code, 10 runs (382 atoms): 213 to 625 s each on 16 vCPUs (Intel Xeon)."]}